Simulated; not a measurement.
{"formula": "LaInAl", "space_group": "Pnma", "property": "Bader charges", "method": {"name": "r²SCAN, with Bader's analysis of the density", "program": "our DFT code", "known_error": "In our tests on over 100 crystals, our DFT code's and VASP's mean charges of an element differed by 0.01 e in the median, and by about 0.3 e at most, in perchlorates, where our DFT code's match a calculation with all the electrons."}, "notes": ["A Bader charge is not an oxidation state: in a salt it's usually smaller, and in an alloy it also counts how the atoms share the space.", "Our own script averages the atoms' charges, and gives any maximum of the density on a bond between two like atoms of a non-metal or metalloid to those atoms.", "Electrons between the atoms, as in an electride, count as an atom's unless the density has a maximum there."], "caution": "The crystal's structure or ground state is in some doubt; see the notes after the results.", "values": {"mean_charges_e": {"La": 1.24, "In": -1.07, "Al": -0.17}, "mean_basin_volumes_Å3": {"La": 25.4, "In": 30.8, "Al": 22.3}}, "structure": {"cell": {"a": 7.68, "b": 4.654, "c": 8.784}, "sites": [["La", "4c", 0.0027, 0.25, 0.1914], ["In", "4c", 0.1849, 0.25, 0.5848], ["Al", "4c", 0.2989, 0.25, 0.9087]], "relaxed_in": "r²SCAN", "starting_structure": "a calculated one from the Alexandria database"}, "ground_state": {"method": "r²SCAN", "program": "our DFT code", "energy_above_hull_meV_per_atom": 38, "magnetic_order": "ferromagnetic"}, "notes_on_the_results": {"notes": ["The remaining notes are on the crystal's structure and ground state.", "DFT often gives a metal weak moments that the real one lacks, so this one's may not be real."]}, "run_times": {"this_property": ["Our DFT code, r²SCAN single point with Bader charges (12 atoms, 320 k-points, spin-polarised): 54 s on 16 vCPUs (Intel Xeon)."]}}